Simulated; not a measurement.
{"formula": "Y2Ir3Ga", "space_group": "P6_3/mmc", "property": "relaxed structure and formation energy", "method": {"name": "r²SCAN", "program": "dft", "known_error": "On alloys and other crystals with few anions or none in our tests, it missed measured formation enthalpies by 0.05 eV per atom and volumes by 1.5% on average. Its competing phases and elements may have used any of our builds. Put on one zero, their energies agreed within 0.13 meV per atom in nine of ten, but about one magnetic run in fifty ended in another state."}, "notes": ["A learned potential took the relaxation's first steps, and DFT finished it. No distortion of lower symmetry was looked for, except any that an order of spins or orbitals brings, so the crystal may be unstable against one.", "The values with spin–orbit coupling rest on a further run, with no atom moved. All the others leave it out.", "The hull is built from a list of measured and predicted phases of these elements, in the same method. Most of those were relaxed by a learned potential and then loosely by DFT, which in a few left the potential's cell as it was.", "In our tests the cohesive energies of 22 transition metals missed by 0.4 eV per atom on average, and a compound carries its elements' errors in proportion.", "The states at the Fermi level are averaged over about 0.1 eV.", "The formation energy is relative to hcp Y (ferromagnetic in r²SCAN, unlike the real metal; the moments lower that metal by about 40 meV per Y atom), fcc Ir and α-Ga."], "values": {"formation_energy_eV_per_atom": -0.897, "energy_above_hull_meV_per_atom": 11, "cohesive_energy_eV_per_atom": 6.31, "band_gap_eV": 0.0, "states_at_fermi_level_per_eV_per_atom": 0.43, "unenhanced_sommerfeld_coefficient_mJ_per_K2_per_mol_of_atoms": 1.01, "density_g_per_cm3": 12.8, "volume_Å3_per_atom": 17.82, "magnetic_order": "none", "formation_energy_with_spin_orbit_eV_per_atom": -0.891, "band_gap_with_spin_orbit_eV": 0.0, "states_at_fermi_level_with_spin_orbit_per_eV_per_atom": 0.51, "dimensions_of_bonding": 3, "is_polar": false, "nearest_neighbours_Å": {"Ir–Ga": 2.59, "Y–Ir": 2.97}, "neighbours": {"Y": "9 Ir (3 at 2.97 and 6 at 3.15 Å), 4 Y (1 at 3.03 and 3 at 3.35 Å) and 3 Ga at 3.23 Å", "Ir": "2 Ga at 2.59 Å, 4 Ir (2 at 2.71 and 2 at 2.82 Å) and 6 Y (2 at 2.97 and 4 at 3.15 Å) [icosahedron]", "Ga": "6 Ir at 2.59 Å and 6 Y at 3.23 Å [icosahedron]"}, "lowest_mixture_of_other_formulas": [{"formula": "YIr2", "space_group": "Fd-3m", "share_of_atoms": 0.5, "formation_energy_eV_per_atom": -0.872, "structure_is_from": "the Materials Project"}, {"formula": "YIrGa", "space_group": "Pnma", "share_of_atoms": 0.5, "formation_energy_eV_per_atom": -0.944, "structure_is_from": "the Materials Project"}], "energy_above_that_mixture_meV_per_atom": 11}, "structure": {"cell": {"a": 5.531, "c": 8.07}, "sites": [["Y", "4f", "1/3", "2/3", 0.0626], ["Ir", "6h", 0.83, 0.66, 0.25], ["Ga", "2a", 0, 0, 0]], "relaxed_in": "r²SCAN", "before_relaxation": {"source": "a calculated one from the Alexandria database", "space_group": "P6_3/mmc", "cell": {"a": 5.555, "c": 8.179}, "sites": [["Y", "4f", "1/3", "2/3", 0.0624], ["Ir", "6h", 0.8295, 0.659, 0.25], ["Ga", "2a", 0, 0, 0]]}}, "notes_on_the_results": {"notes": ["Another structure of this formula, one built by analogy with a form of Y₂NiIr₃, in space group R-3m, is level with the crystal, and has nearly the same volume.", "The relaxed crystal is itself among the listed phases, one from Alexandria.", "No lower state came from starting with parallel spins."]}, "run_times": {"relaxation_and_ground_state": ["The learned potential PET-MAD, first guess at the structure, which DFT may not use (12 atoms): 16 s on 4 vCPUs (AMD EPYC).", "r²SCAN single point, 5 runs (12 atoms): from 12 s (245 k-points, light settings) to 24 s (486 k-points) on 4 vCPUs (Intel Xeon), summing to 93 s.", "r²SCAN relaxation (12 atoms, 245 k-points, 6 steps): 15 s on 16 vCPUs (Intel Xeon).", "r²SCAN single point with band energies (12 atoms, 245 k-points, bands at 95 k-points): 12 s on 16 vCPUs (Intel Xeon).", "r²SCAN single point with density of states (12 atoms, 108 k-points, 864-point k-mesh for the density of states): 30 s on 4 vCPUs (Intel Xeon).", "r²SCAN+SOC single point with density of states (12 atoms, 108 k-points, 864-point k-mesh for the density of states): 29 s on 16 vCPUs (Intel Xeon).", "Together these used 24 vCPU-minutes."]}}